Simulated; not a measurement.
{"formula": "B0.933Cr0.067As", "space_group": "F-43m", "property": "random alloy", "of": {"alloy": "B1-xCrxAs", "x": 0.067}, "method": {"name": "r²SCAN on a special quasirandom cell of 60 atoms, at 0 K and without the entropy of mixing; the gap is HSE06's without spin–orbit coupling, from that cell's highest filled level to its lowest empty one", "program": "The DFT code, and icet 4.0 for the arrangement", "known_error": "In our tests on 44 magnetic insulators of 3d metals, HSE06 missed the measured gap, mostly an edge of absorption, by 0.7 eV on average, and was usually too wide."}, "notes": ["The gap is that of one small arrangement, whose outermost levels may lie on a few atoms, so it can differ in a larger cell.", "In our tests two codes' mixing energies differed by up to 1.3 meV per atom, which here would be 0.04 eV in the interaction parameter.", "The cell's spins were started in the ferromagnetic order that was found for CrAs. No other start was tried, so a lower state may exist, and a real alloy's spins may be disordered. The mixing energy is taken from each end member's own lowest state, which for BAs has no moments.", "Without a U, r²SCAN's gap in a compound with moments on an open d shell can be several times too narrow, or missing.", "HSE06 can hold up the moments of an open d shell, and open a false gap in a compound that is really a metal, or make a real gap far too wide.", "r²SCAN can choose the wrong magnetic order for an end member, or give one to a crystal that really has none.", "The cell holds only 2 Cr atoms, so it is a rough stand-in for a random alloy.", "The distances are means over each shared site's 4 nearest atoms.", "r²SCAN puts the magnetic metals Cr, Fe and Co too low in energy beside many of their compounds, so one that has been made can seem unstable, most of all where that element is among its competing phases. In our tests, the formation energies of CoSb, Co₂P, Zr₂Co, HfCo₂, FeGe, FeSi and Cr₃Si lay about 0.1 to 0.2 eV per atom above measured ones, but those of Pt's alloys with Cr or Fe (CrPt₃, FePt, FePt₃ and Fe₃Pt) lay about as far below."], "structure": {"cell": {"a": 4.844}, "sites": [[{"B": 0.933, "Cr": 0.067}, "4a", 0, 0, 0], ["As", "4c", 0.25, 0.25, 0.25]], "relaxed_in": "r²SCAN", "starting_structure": "one between the relaxed BAs and CrAs, both begun in the structure of BAs, which is a measured one from the Crystallography Open Database"}, "values": {"band_gap_eV": 0.48, "mixing_energy_meV_per_atom": 71.3, "interaction_parameter_eV_per_shared_site": 2.29, "formation_energy_eV_per_atom": -0.026, "net_spin_moment_μB_per_atom": 0.1, "mean_sizes_of_spin_moments_in_atomic_spheres_μB": {"Cr": 2.65}, "density_g_per_cm3": 5.17, "volume_Å3_per_atom": 14.2, "volume_above_vegards_law_percent": 0.2, "mean_nearest_neighbour_distances_Å": {"B–As": 2.08, "Cr–As": 2.33}}, "ground_state": {"method": "r²SCAN", "program": "dft", "energy_above_hull_meV_per_atom": 116}, "notes_on_the_results": {"notes": ["Among measured and predicted phases the hull is of B6As (R-3m), As and CrAs2 (Pnnm), and lies 45 meV per atom below the end members in this structure, from which the mixing energy is taken.", "The structure is the supercell's average, in BAs's symmetry, and the atoms lie up to 0.48 Å from its sites. A learned potential took the relaxation's first steps, and DFT finished it.", "The formation energy is relative to α-rhombohedral B, antiferromagnetic bcc Cr and black As (not its usual form)."]}, "run_times": {"this_property": ["r²SCAN single point, 2 runs (2 atoms): 2 s (7×7×7 k-mesh, spin-polarised) and 3 s (11×11×11 k-mesh) on 4 vCPUs (AMD EPYC).", "r²SCAN relaxation (2 atoms, 7×7×7 k-mesh, 4 steps): 3 s on 4 vCPUs (Intel Xeon 6975P-C).", "r²SCAN single point with band energies, 2 runs (2 atoms, 7×7×7 k-mesh): 2 s (bands at 8 k-points) and 5 s (bands at 73 k-points) on 4 vCPUs (AMD EPYC).", "The learned potential PET-OMat, first guess at the structure, which DFT may not use (2 atoms): 13 s on 4 vCPUs (AMD EPYC).", "r²SCAN single point, 11 runs (spin-polarised): from 6 s (2 atoms, 6×6×6 k-mesh) to 28 s (8 atoms, 432 k-points, light settings) on 4 vCPUs (Intel Xeon), summing to 2.0 min.", "r²SCAN single point, 2 runs (spin-polarised): 17 s (8 atoms, 675 k-points) and 8.5 min (60 atoms, 120 k-points) on 16 vCPUs (Intel Xeon).", "r²SCAN relaxation, 5 runs (spin-polarised): from 8 s (2 atoms, 9×9×9 k-mesh, 4 steps) to 21 s (2 atoms, 17×17×17 k-mesh, 4 steps) on 4 vCPUs (Intel Xeon), summing to 70 s.", "r²SCAN relaxation, 3 runs (spin-polarised, 6 steps): from 8 s (8 atoms, 256 k-points) to 15 min (60 atoms, 60 k-points) on 16 vCPUs, summing to 15 min.", "r²SCAN single point with band energies, 3 runs (2 atoms, 17×17×17 k-mesh, spin-polarised): from 14 s (bands at 177 k-points) to 23 s (bands at 23 k-points) on 4 vCPUs (Intel Xeon), summing to 58 s.", "r²SCAN single point with band energies, 3 runs (60 atoms, 120 k-points, spin-polarised): from 5.1 min (bands at 126 k-points) to 11 min (bands at 15 k-points) on 16 vCPUs, summing to 27 min.", "The learned potential PET-OMat, relaxations of the shaken end members, with the choice of their supercell (60 atoms): 36 s on 4 vCPUs (AMD EPYC).", "icet and the learned potential PET-OMat, search for a special quasirandom structure, and its relaxation to start DFT from (60 atoms): 19 s on 4 vCPUs (Intel Xeon).", "HSE06 single point with band energies, 2 runs (60 atoms, 8 k-points, spin-polarised): 6.8 min (bands at 3 k-points) and 10 min (bands at 7 k-points) on 32 vCPUs (Intel Xeon).", "HSE06 single point (60 atoms, 8 k-points, spin-polarised): 3.5 min on 32 vCPUs (Intel Xeon).", "Together these used 25 vCPU-hours.", "Its runs, timed or not, include those on its pure end members."]}}